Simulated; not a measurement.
{"formula": "NiTa2O6", "space_group": "P321", "property": "refractive index and optical absorption", "method": {"name": "r²SCAN+U by independent particles, moved to HSE06's gap, without excitons, local fields, phonons or spin–orbit coupling", "program": "dft", "known_error": "We have no test on magnets, and in our tests on 54 other crystals with direct gaps over 1.2 eV, it missed the refractive index measured below the gap by 3% on average."}, "notes": ["In a magnet one shift for all transitions is crude, and those within an ion's own shell, which colour many such crystals, are missing.", "Spin–orbit coupling, which is left out, narrows the band gap by an estimated 0.10 eV, and may move the onsets by as much.", "The onsets share the error of HSE06's gap. In our tests on 44 magnetic insulators of 3d metals, HSE06 missed the measured gap, mostly an edge of absorption, by 0.7 eV on average, and was usually too wide.", "Coordinates of k are in the reciprocal axes of the conventional cell.", "The remaining notes are on the crystal's structure and ground state.", "In our tests on oxides of divalent Mn or Ni, the gap in r²SCAN with a U was mostly too narrow, by up to 1.8 eV.", "With spin–orbit coupling a gap in r²SCAN+U is usually too narrow, so it needn't be nearer the real one than the gap without.", "r²SCAN+U can choose the wrong magnetic order, or give one to a crystal that really has none."], "caution": "The crystal's structure or ground state is in some doubt; see the notes after the results.", "values": {"refractive_index_at_long_wavelengths": 2.21, "electronic_permittivity": 4.89, "refractive_index_at_589_nm": 2.27, "refractive_index_at_589_nm_by_polarisation": {"across c": 2.24, "along c": 2.34}, "birefringence_at_long_wavelengths": 0.079, "birefringence_at_589_nm": 0.095, "abbe_number": 27, "onset_of_direct_absorption_at_1_per_μm_eV": 4.64, "onset_above_band_gap_eV": 0.27, "onset_of_direct_absorption_at_10_per_μm_eV": 4.93, "direct_absorption_at_589_nm_per_μm": 0, "efficiency_of_an_ideal_solar_cell_0.5_μm_thick_by_direct_absorption_percent": 0.0}, "structure": {"cell": {"a": 8.646, "c": 4.571}, "sites": [["Ni", "1a", 0, 0, 0], ["Ni", "2d", "1/3", "2/3", 0.4952], ["Ta", "3e", 0.6376, 0, 0], ["Ta", "3f", 0.3034, 0, 0.5], ["O", "6g", 0.1021, 0.5427, 0.7385], ["O", "6g", 0.1103, 0.8796, 0.7643], ["O", "6g", 0.2118, 0.7793, 0.2572]], "relaxed_in": "r²SCAN+U (U = 2.4 eV on Ni)", "starting_structure": "a calculated one from the Alexandria database"}, "ground_state": {"method": "r²SCAN+U", "program": "dft", "energy_above_hull_meV_per_atom": 0, "magnetic_order": "ferrimagnetic", "kind_of_order_is_decided_in_this_method": false}, "notes_on_the_results": {"notes": ["Every transition is moved up by 1.01 eV, which makes the least direct gap 4.52 eV, as in HSE06. The band gap in HSE06 is 4.37 eV, and without phonons nothing is absorbed between the two.", "The transition across r²SCAN+U's least direct gap, at a point near k = (0, 0, 0.24), is weak: its Kane energy 2|p|²/m is 0.05 eV, as a mean over polarisations (0.08 across c and 0.00 along c). The first transition at that point whose mean Kane energy is 1 eV or more lies 0.91 eV higher.", "The polarisations' onsets lie close together: their spread, from where one reaches 1 per μm to where all do, is 0.04 eV.", "Up to 12 eV, the mean ε₂, smoothed, has a peak of 7.1 at 6.7 eV.", "The remaining notes are on the crystal's structure and ground state.", "The magnetic order is undecided, since the lowest states are too close to rank with confidence.", "The gap depends on the order: in r²SCAN+U and on the same k-points, another state, with opposed spins and no net moment, has a gap that is 0.12 eV wider."]}, "run_times": {"this_property": ["HSE06 single point with band energies (27 atoms, 36 k-points, bands at 5 k-points, spin-polarised): 4.1 min on 16 vCPUs (AMD EPYC).", "r²SCAN+U single point with independent-particle optics, 2 runs (27 atoms, 200 k-points, spin-polarised): 1.9 min (1 k-point for the optics, 88 empty bands) and 17 min (115 empty bands) on 16 vCPUs (AMD EPYC).", "Together these used 6.2 vCPU-hours."]}}